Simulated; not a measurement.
{"formula": "Ba2LaWO6", "space_group": "C2/m", "property": "phonon spectrum", "method": {"name": "harmonic phonons by finite displacements in r²SCAN+U", "program": "The DFT code for the forces and phonopy 4.13 for the interpolation, with our own scripts for the force constants and sums", "known_error": "In our tests of r²SCAN on magnetic insulators, mostly with a U, the highest optical frequency at Γ, without any longitudinal shift, was typically 1% from the measured one and at worst 35% (17 crystals), and the entropy, which lacks the spins' part, up to 22% too low (4)."}, "notes": ["The force constants are from frozen waves at 8 distinct wavevectors, on a superlattice that is at least 12 Å across.", "Its magnetic state has less symmetry than its space group, as has any distortion that comes with it, which can split modes, and where it makes two kinds of one named point, the softer is listed.", "The LO–TO splitting is from Born charges and ε∞ found by perturbation theory with PBEsol+U, on the crystal as relaxed in PBEsol+U, with a U of 6.2 eV on W, so the longitudinal modes and the highest frequency are less sure than the rest.", "The sums over the modes are given whether or not the crystal survives to each temperature, and leave out anharmonicity, thermal expansion and the spins' part.", "An instability between the calculated wavevectors could be missed, as could a weak one to a uniform strain.", "The Debye temperature is that of a Debye spectrum with the same mean frequency, and can lie far from the usual one, which rests on the sound waves.", "The dispersion's lines are in the reciprocal axes of the conventional cell, and run from Γ up to the wave that doubles the primitive cell. A point with * is interpolated, which is least sure for the lowest branches, and can make a real mode imaginary. At ζ = 0 the longitudinal modes have their shift for that direction. The moments make some equivalent directions unlike. Each line is only one of those, and its indices don't say which.", "Wavevectors q are in the reciprocal axes of the conventional cell.", "The values leave out spin–orbit coupling.", "The remaining notes are on the crystal's structure and ground state.", "The gap in r²SCAN+U may be too narrow, but a U on Mo or W can also open a gap in a crystal that is really a metal.", "The magnetic orders were compared without spin–orbit coupling, which is strong on W, and can change which is lowest.", "r²SCAN+U can choose the wrong magnetic order, or give one to a crystal that really has none.", "A U can give moments to a compound with one d electron that really has none, as it does the metal SrVO₃, and VO₂, whose ions really pair."], "caution": "The crystal's structure or ground state is in some doubt; see the notes after the results.", "structure": {"cell": {"a": 10.447, "b": 6.116, "c": 6.171, "beta": 125.48}, "sites": [["Ba", "4i", 0.2473, 0, 0.7378], ["La", "2a", 0, 0, 0], ["W", "2d", 0, 0.5, 0.5], ["O", "4i", 0.2801, 0, 0.2124], ["O", "8j", 0.038, 0.2669, 0.3101]], "relaxed_in": "r²SCAN+U (U = 3 eV on W)", "starting_structure": "a calculated one from the Alexandria database"}, "values": {"has_imaginary_modes": false, "highest_frequency_cm-1": 781, "optical_frequencies_at_gamma_cm-1": [66, 89, 91, 97, 99, 104, 108, 120, 149, 150, 176, 190, 195, 209, 245, 274, 289, 301, 303, 306, 354, 464, 475, 515, 541, 555, 781], "frequencies_at_zone_boundary_cm-1": {"q = (1, 0, 0)": [39, 57, 58, 79, 85, 88, 94, 97, 112, 127, 144, 148, 160, 189, 203, 238, 249, 269, 274, 304, 310, 314, 383, 387, 459, 471, 524, 559, 679, 768], "q = (1/2, 1/2, 0)": [43, 67, 72, 79, 79, 90, 104, 116, 136, 142, 147, 148, 167, 183, 188, 206, 237, 258, 275, 299, 305, 321, 360, 375, 492, 510, 526, 544, 695, 759], "q = (0, 0, 1/2)": [47, 59, 66, 73, 77, 83, 100, 107, 132, 136, 145, 151, 170, 180, 181, 194, 242, 247, 282, 285, 292, 300, 385, 394, 486, 518, 523, 540, 695, 766], "q = (1, 0, 1/2)": [51, 57, 66, 72, 77, 78, 84, 117, 135, 148, 149, 155, 160, 168, 182, 184, 245, 272, 290, 293, 306, 329, 358, 390, 487, 513, 533, 540, 690, 758], "q = (1/2, 1/2, 1/2)": [59, 63, 72, 75, 81, 87, 94, 98, 110, 132, 154, 162, 172, 182, 190, 201, 220, 257, 261, 302, 303, 322, 371, 396, 462, 468, 514, 542, 663, 772]}, "dispersion_cm-1": {"(ζ, 0, 0)": {"ζ = 0": [0, 0, 0, 66, 89, 91, 97, 104, 108, 111, 120, 149, 174, 190, 195, 197, 209, 264, 289, 300, 303, 306, 354, 356, 464, 476, 541, 555, 683, 781], "ζ = 1/2*": [22, 52, 72, 80, 85, 92, 96, 102, 115, 120, 130, 157, 161, 190, 195, 219, 227, 265, 285, 300, 305, 320, 363, 374, 474, 486, 541, 570, 703, 774], "ζ = 1": [39, 57, 58, 79, 85, 88, 94, 97, 112, 127, 144, 148, 160, 189, 203, 238, 249, 269, 274, 304, 310, 314, 383, 387, 459, 471, 524, 559, 679, 768]}, "(0, ζ, 0)": {"ζ = 0": [0, 0, 0, 66, 89, 97, 99, 104, 108, 118, 120, 149, 176, 190, 190, 197, 216, 245, 274, 301, 303, 306, 346, 354, 475, 515, 541, 555, 625, 781], "ζ = 1/2*": [46, 56, 76, 78, 88, 89, 99, 115, 127, 127, 150, 163, 165, 180, 182, 223, 237, 244, 268, 293, 301, 340, 353, 377, 478, 506, 509, 540, 653, 768], "ζ = 1": [39, 57, 58, 79, 85, 88, 94, 97, 112, 127, 144, 148, 160, 189, 203, 238, 249, 269, 274, 304, 310, 314, 383, 387, 459, 471, 524, 559, 679, 768]}, "(0, 0, ζ)": {"ζ = 0": [0, 0, 0, 66, 89, 91, 97, 103, 104, 108, 124, 149, 165, 190, 195, 205, 209, 246, 289, 290, 303, 306, 354, 370, 464, 490, 541, 555, 666, 781], "ζ = 1/4*": [31, 44, 74, 75, 88, 93, 95, 99, 110, 114, 120, 159, 164, 174, 196, 209, 223, 244, 283, 284, 303, 304, 370, 383, 472, 498, 538, 550, 676, 778], "ζ = 1/2": [47, 59, 66, 73, 77, 83, 100, 107, 132, 136, 145, 151, 170, 180, 181, 194, 242, 247, 282, 285, 292, 300, 385, 394, 486, 518, 523, 540, 695, 766]}}, "density_of_states": {"bin_width_cm-1": 40, "percent_of_modes": [1, 13, 14, 10, 11, 5, 7, 9, 3, 6, 0, 3, 4, 6, 0, 0, 2, 2, 0, 3]}, "mean_frequency_cm-1": 261, "mean_frequency_by_element_cm-1": {"Ba": 92, "La": 149, "W": 179, "O": 350}, "debye_temperature_of_the_mean_frequency_K": 501, "widest_gap_cm-1": 63, "branch_groups": [{"branches": 24, "range_cm-1": [0, 396], "kinetic_energy_percent": {"O": 51, "Ba": 25, "La": 12, "W": 12}}, {"branches": 4, "range_cm-1": [459, 570], "kinetic_energy_percent": {"O": 98}}, {"branches": 1, "range_cm-1": [625, 704], "kinetic_energy_percent": {"O": 96}}, {"branches": 1, "range_cm-1": [758, 781], "kinetic_energy_percent": {"O": 99}}], "zero_point_energy_meV_per_atom": 48.6, "vibrational_free_energy_meV_per_atom": {"50 K": 48, "100 K": 45, "200 K": 29, "298 K": 4, "600 K": -111, "1000 K": -321}, "vibrational_entropy_J_per_K_mol_atoms": {"50 K": 3.3, "100 K": 9.5, "200 K": 20.2, "298 K": 28.1, "600 K": 44.0, "1000 K": 56.3}, "isochoric_heat_capacity_J_per_K_mol_atoms": {"50 K": 6.1, "100 K": 12.1, "200 K": 18.4, "298 K": 21.2, "600 K": 23.8, "1000 K": 24.5}, "isochoric_specific_heat_at_298_K_J_per_g_K": 0.305, "mean_on_site_force_constant_N_per_m": {"Ba": 85, "La": 218, "W": 487, "O": 149}, "rms_displacement_along_one_axis_at_298_K_Å": {"Ba": 0.105, "La": 0.079, "W": 0.068, "O": 0.121}, "rms_displacement_along_one_axis_at_0_K_Å": {"Ba": 0.04, "La": 0.032, "W": 0.027, "O": 0.066}, "rms_displacement_by_axis_at_298_K_Å": {"Ba": {"a": 0.111, "b": 0.107, "c": 0.099}, "La": {"a": 0.09, "b": 0.076, "c": 0.078}, "W": {"a": 0.081, "b": 0.063, "c": 0.069}, "O": {"a": 0.124, "b": 0.127, "c": 0.112}}}, "ground_state": {"method": "r²SCAN+U", "program": "dft", "energy_above_hull_meV_per_atom": 29, "magnetic_order": "antiferromagnetic"}, "notes_on_the_results": {"notes": ["The optical frequencies at Γ are without the shift of the longitudinal modes, which takes none above the highest.", "The zone's boundary is listed only where a wave doubles the cell. The softest mode there has 71% of its kinetic energy on Ba and 29% on O, and moves the atoms mostly along b. O moves furthest.", "The forces are those of its calculated antiferromagnetic order at 0 K.", "The remaining notes are on the crystal's structure and ground state.", "The lowest calculated mixture of competing phases rests on the fitted energy of W, with which that metal's compounds are usually off by 0.1 eV for each of its atoms, and seldom by over 0.3. Alloys and other metal-rich compounds of W are left out in r²SCAN+U, and one of them might lower the mixture."]}, "run_times": {"this_property": ["r²SCAN+U single point, 151 runs (spin-polarised): from 24 s (20 atoms, 96 k-points) to 90 s (40 atoms, 48 k-points) on 16 vCPUs, summing to 2.3 h.", "PBEsol+U single point, 4 runs (20 atoms, spin-polarised): from 9 s (18 k-points, light settings) to 25 s (36 k-points) on 4 vCPUs (AMD EPYC), summing to 70 s.", "PBEsol+U single point (20 atoms, 108 k-points, spin-polarised): 15 s on 16 vCPUs (AMD EPYC).", "PBEsol+U search for the lowest filling of the orbitals, 2 runs (20 atoms, 8 k-points, spin-polarised, light settings): 19 to 75 s each on 4 vCPUs (AMD EPYC).", "PBEsol+U relaxation (20 atoms, 36 k-points, spin-polarised, 8 steps): 18 s on 16 vCPUs (AMD EPYC).", "PBEsol+U single point with band energies, 2 runs (20 atoms, 108 k-points, spin-polarised): 23 s (bands at 58 k-points) and 42 s (bands at 145 k-points) on 16 vCPUs (AMD EPYC).", "PBEsol+U DFPT permittivity and Born charges with their ground state (20 atoms, 60 k-points, further k-points of its own for the field's response, spin-polarised): 78 s on 16 vCPUs (AMD EPYC).", "phonopy, phonon spectrum and thermal properties from given force constants (10 atoms): 5 s on 4 vCPUs (AMD EPYC).", "phonopy, phonon density of states from given force constants (10 atoms): 3 s on 4 vCPUs (AMD EPYC).", "phonopy, phonon dispersion from given force constants (10 atoms): 2 s on 4 vCPUs (AMD EPYC).", "Together these used 37 vCPU-hours."]}}